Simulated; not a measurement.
{"formula": "RbLiPb2Cl6", "space_group": "R3", "property": "Bader charges", "method": {"name": "r²SCAN+rVV10, with Bader's analysis of the density", "program": "our DFT code", "known_error": "In our tests on over 100 crystals, our DFT code's and VASP's mean charges of an element differed by 0.01 e in the median, and by about 0.3 e at most, in perchlorates, where our DFT code's match a calculation with all the electrons."}, "notes": ["A Bader charge is not an oxidation state: in a salt it's usually smaller, and in an alloy it also counts how the atoms share the space.", "Our own script averages the atoms' charges, and gives any maximum of the density on a bond between two like atoms of a non-metal or metalloid to those atoms.", "The values leave out spin–orbit coupling.", "The remaining notes are on the crystal's structure and ground state.", "Without spin–orbit coupling, the gap in r²SCAN+rVV10 of a halide of Tl or Pb is typically about 10% too narrow.", "With spin–orbit coupling a gap in r²SCAN+rVV10 is usually too narrow, so it needn't be nearer the real one than the gap without."], "structure": {"cell": {"a": 7.301, "c": 19.264}, "sites": [["Rb", "3a", 0, 0, 0], ["Li", "3a", 0, 0, 0.4752], ["Pb", "3a", 0, 0, 0.276], ["Pb", "3a", 0, 0, 0.7921], ["Cl", "9b", 0.0193, 0.3223, 0.5448], ["Cl", "9b", 0.0348, 0.6118, 0.0501]], "relaxed_in": "r²SCAN+rVV10", "starting_structure": "a calculated one from the Alexandria database"}, "values": {"mean_charges_e": {"Rb": 0.86, "Li": 0.92, "Pb": 1.33, "Cl": -0.74}, "mean_basin_volumes_Å3": {"Rb": 27.7, "Li": 4.0, "Pb": 24.8, "Cl": 34.8}}, "ground_state": {"method": "r²SCAN+rVV10", "program": "our DFT code", "energy_above_hull_meV_per_atom": 92, "magnetic_order": "none"}, "notes_on_the_results": {"notes": ["The basins leave out 2% of the cell, where the density is under 0.001 electrons per bohr³."]}, "run_times": {"this_property": ["Our DFT code, r²SCAN+rVV10 single point with Bader charges (10 atoms, 5×5×5 k-mesh): 48 s on 4 vCPUs (Intel Xeon)."]}}